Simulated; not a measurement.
{"formula": "La2ScRh3Sb4", "space_group": "P-4m2", "property": "optical response and colour of a metal", "method": {"name": "r²SCAN", "program": "dft", "known_error": "In our tests on 21 metals, its reflectance near 633 nm missed the measured one by 4 percentage points in the median, but by 19 to 28 in copper, TiN and AuAl₂, and in an earlier test by 38 in VN."}, "notes": ["The spectrum is that of independent particles, without local fields or spin–orbit coupling. The free electrons' damping isn't calculated, but taken as 0.1 eV. The transitions between bands are smeared by 0.1 eV, and their lifetimes, which would smooth peaks and dips, are left out.", "A reflectance is a flat surface's at normal incidence, and the colour is that of its mirror reflection in daylight. They and ε are means over polarisations. The film is free-standing and has that mean ε, and the sunlight is AM1.5G. The sphere is far smaller than the wavelength, and a value for a range is a mean over photon energy.", "r²SCAN misplaces the f levels of La, so the transitions from or to them are unreliable.", "The lowest plasmon is taken as the first energy at which ε₁ rises through zero with an ε₂ under 2, or under 5 if that zero is sharp. The strongest peak of energy loss can lie far higher. Over 8 eV ε₁ often grazes zero, so the plasmon can be many eV wide, and another zero could have counted. Its energy hasn't been tested against measurement."], "values": {"unscreened_plasma_energy_of_free_electrons_eV": 3.04, "least_unscreened_plasma_energy_over_polarisations_eV": 1.53, "polarisation_of_plasmon_and_onset": "across c", "lowest_plasmon_eV": 15.2, "interband_onset_eV": null, "reflectance_percent": {"450 nm": 41, "550 nm": 43, "633 nm": 43, "650 nm": 43}, "permittivity_at_633_nm": {"ε1": 5.4, "ε2": 14}, "interband_ε2": {"0.5 eV": 37, "0.75 eV": 17, "1 eV": 19, "1.25 eV": 16, "1.5 eV": 16, "2 eV": 14, "3 eV": 12, "5 eV": 8.1}, "colour_CIELAB": {"L*": 72, "a*": -2, "b*": 2, "C*": 3}, "sunlight_absorbed_by_an_opaque_piece_percent": 52, "daylight_through_a_10_nm_film_percent": 31, "width_of_hyperbolic_range_eV": 0.0, "absorption_of_a_small_sphere_in_water_um2_per_um3": {"400 to 700 nm": 15, "700 to 1350 nm": 7.3}, "mean_interband_ε2_from_800_to_2500_nm": 19}, "structure": {"cell": {"a": 4.542, "c": 11.168}, "sites": [["La", "2g", 0, 0.5, 0.266], ["Sc", "1a", 0, 0, 0], ["Rh", "1b", 0.5, 0.5, 0], ["Rh", "2g", 0, 0.5, 0.6151], ["Sb", "1c", 0.5, 0.5, 0.5], ["Sb", "1d", 0, 0, 0.5], ["Sb", "2g", 0, 0.5, 0.8516]], "relaxed_in": "r²SCAN", "starting_structure": "a calculated one from the Alexandria database"}, "ground_state": {"method": "r²SCAN", "program": "dft", "energy_above_hull_meV_per_atom": 106, "magnetic_order": "none"}, "notes_on_the_results": {"notes": ["The free electrons' plasma energy is 3.04 eV (3.6 across c and 1.5 along c). The plasmon is given for light polarised across c, where the crystal conducts best. That polarisation's ε₁ first rises through zero at 1.23 eV, but with an ε₂ of 17 that is too damped to count as a plasmon. The lowest zero that is sharp, or has little loss, is the plasmon at 15.20 eV.", "For light polarised across c, the ε₂ of the transitions between bands is already over 1 at 0.3 eV, the lowest energy that is looked at, so no onset is given. A clear window, in which it stays under 1 just above the plasmon, is looked for only where the plasmon lies under 5 eV.", "At 633 nm, depending on the polarisation, it reflects 42% across c and 45% along c, a contrast of 3 points.", "The absorption of a small sphere of it in water has no strong, clear peak between 0.5 and 5 eV, but rises to 50 μm² per μm³ by 5 eV. The sphere's plasmon needs ε₁ near −3.5 and a small ε₂.", "From 4.85 eV to 5.52 eV, ε₁ is negative for one polarisation and positive for another, and that is the widest of several such stretches. But to count as hyperbolic it has to be larger in size than ε₂ in both, and no such range is 0.05 eV wide. Within that stretch it comes nearest at 5.37 eV, where ε is 1.1 + 9.8i across c and −0.84 + 7.9i along c."]}, "run_times": {"this_property": ["r²SCAN single point with independent-particle optics (10 atoms, 256 k-points, 128-point k-mesh for the optics, 182 bands, k·p interpolation between the k-points): 3.3 min on 4 vCPUs (Intel Xeon)."]}}